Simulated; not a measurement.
{"formula": "SrHfSe3", "space_group": "Pnma", "property": "band gap", "method": {"name": "HSE06, without phonons or spin–orbit coupling, but for the values that name the coupling", "program": "dft", "known_error": "In our tests on 27 semiconductors to which it gave under 1 eV, HSE06 missed the measured gap by 0.2 eV on average."}, "notes": ["The change that spin–orbit coupling makes to the gap is from HSE06 made self-consistent with it.", "In our tests on 16 gaps under 4 eV, HSE06 with the coupling was 0.2 eV narrower than measured on average, and it can be 1 eV narrower in an ionic crystal."], "values": {"band_gap_eV": 0.89, "gap_type": "direct", "valence_top_at": "Γ", "conduction_bottom_at": "Γ", "least_direct_gap_eV": 0.89, "band_gap_with_spin_orbit_eV": 0.82, "least_direct_gap_with_spin_orbit_eV": 0.82}, "structure": {"cell": {"a": 8.936, "b": 3.94, "c": 14.459}, "sites": [["Sr", "4c", 0.0608, 0.25, 0.1779], ["Hf", "4c", 0.3306, 0.25, 0.9433], ["Se", "4c", 0.2101, 0.25, 0.7825], ["Se", "4c", 0.3387, 0.25, 0.5123], ["Se", "4c", 0.4807, 0.25, 0.1072]], "relaxed_in": "r²SCAN+rVV10", "starting_structure": "a calculated one from the Alexandria database"}, "ground_state": {"method": "r²SCAN+rVV10", "program": "dft", "energy_above_hull_meV_per_atom": 2, "band_gap_eV": 0.51, "band_gap_with_spin_orbit_eV": 0.46, "magnetic_order": "none"}, "run_times": {"this_property": ["HSE06 single point with band energies (20 atoms, 32 k-points, bands at 2 k-points): 45 s on 32 vCPUs (AMD EPYC).", "HSE06 single point (20 atoms, 10 k-points): 22 s on 16 vCPUs (AMD EPYC).", "HSE06+SOC single point (20 atoms, 10 k-points): 2.2 min on 32 vCPUs (AMD EPYC).", "Together these used 1.7 vCPU-hours."]}}